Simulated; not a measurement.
{"series": "the reactions of one O vacancy (at O114, a vacancy of O) in a stack of Al₂O₃ on In₀.₅Ga₀.₅As(110), by the reagent", "what_changes": "the reagent", "about": "These values are gathered from the members' own records, and the series may have further members that aren't given here. A pair of members is compared in the methods that have both. The methods disagree on it if two put it in opposite orders, each by more than any stated margin, and it's otherwise too close to tell if one is within that margin. Signs are counted likewise. A percentage is null where the mean size is within the margin. Agreement between methods doesn't show that they're right.", "quantities": [{"quantity": "the reverse barrier, in eV", "methods_and_checks": [{"for": ["H that leaves"], "about": "Plane-wave PAW DFT, with waves that fade out about a cutoff of 510 eV and end at 561, the one k-point (¼, ¼, ¼) and 0.01 eV of Gaussian smearing. A learned potential proposed each route, and r²SCAN and HSE06 each relaxed its ends and its elastic band, unless a member's note says otherwise. The other hybrids are single points on HSE06's path, and the other functionals on r²SCAN's. Each member has its own lowest route, so the partner atoms can differ, as well as what the series changes. A route has a start and an end. Each is this route's own local minimum, with the reactants or the products side by side, and their lowest form can lie well under it. Against 10 measured activation energies of H₂'s reaction with dangling bonds and of the H's loss, with zero-point terms, HSE06 was 0.35 eV off on average (16% of their size). That missed our marks, but beat predicting no change between like cases. The others' mean misses were: HISS 0.36 eV (17%), r²SCAN 0.39 eV (18%). At the Si and Ge of a channel, its barriers counted from H₂ in the gas were on average 0.33 eV too low (21%), and its energies to free an H atom 0.48 eV too high (18%). Some of the measured barriers count from H₂ dissolved in the oxide, which could move that first error by 0.1 eV (6%) either way. Those are all in Si, SiGe, SiC or SiO₂, and no other material's, passivant's or step's energy was checked. On Al₂O₃ on In₀.₅Ga₀.₅As(110): Its faces' As was allowed to bond to the film's metal but not to O, which sets a large dipole. Six As and two Ga atoms there are threefold. In HSE06 the film's bands, and probably its defects' levels with them, lie 1.5 eV lower against the channel than on a cation-terminated (001) face, and the barrier for electrons is 1.2 eV in place of 2.8. Measured barriers are nearer the latter."}, {"for": ["H₂"], "about": "Plane-wave PAW DFT, with waves that fade out about a cutoff of 510 eV and end at 561, the one k-point (¼, ¼, ¼) and 0.01 eV of Gaussian smearing. A learned potential proposed each route, and r²SCAN and HSE06 each relaxed its ends and its elastic band, unless a member's note says otherwise. The other hybrids are single points on HSE06's path, and the other functionals on r²SCAN's. Each member has its own lowest route, so the partner atoms can differ, as well as what the series changes. A route has a start and an end. Each is this route's own local minimum, with the reactants or the products side by side, and their lowest form can lie well under it. A site alone was relaxed once from the clean stack's structure, with no search for lower forms. Against 10 measured activation energies of H₂'s reaction with dangling bonds and of the H's loss, with zero-point terms, HSE06 was 0.35 eV off on average (16% of their size). That missed our marks, but beat predicting no change between like cases. The others' mean misses were: HISS 0.36 eV (17%), r²SCAN 0.39 eV (18%). At the Si and Ge of a channel, its barriers counted from H₂ in the gas were on average 0.33 eV too low (21%), and its energies to free an H atom 0.48 eV too high (18%). Some of the measured barriers count from H₂ dissolved in the oxide, which could move that first error by 0.1 eV (6%) either way. Those are all in Si, SiGe, SiC or SiO₂, and no other material's, passivant's or step's energy was checked. On Al₂O₃ on In₀.₅Ga₀.₅As(110): Its faces' As was allowed to bond to the film's metal but not to O, which sets a large dipole. Six As and two Ga atoms there are threefold. In HSE06 the film's bands, and probably its defects' levels with them, lie 1.5 eV lower against the channel than on a cation-terminated (001) face, and the barrier for electrons is 1.2 eV in place of 2.8. Measured barriers are nearer the latter."}], "members": [{"member": "H that leaves", "note": "The step is H in the O vacancy → the vacancy + H on a nearby anion, in a cell of charge +1. In HSE06 and r²SCAN an atom over 5 Å away moves by over 0.4 Å between the ends, so the energies may include a change in the stack itself. In HSE06 the path from the end has to climb at least 1.01 eV out of a well past the top, which is more than its barrier. So no rate is given that way. In HSE06 the path passes a well of at least 1.01 eV, so it is more than one step, and only one of its tops was climbed. In r²SCAN the path from the end has to climb at least 0.66 eV out of a well past the top, which is more than its barrier. So no rate is given that way. In r²SCAN the path passes a well of at least 0.66 eV, so it is more than one step, and only one of its tops was climbed. In r²SCAN another route's end, with the products placed otherwise, lies 1.09 eV under this one's, so the barrier from there is that much higher. The two paths differ in whether Al234–O245 changes, so some of the functionals' spread may come from that.", "HSE06": 0.1, "HISS": 0.14, "r²SCAN": 0.05}, {"member": "H₂", "note": "The step is the O vacancy + H₂ → 2 H on its cations. The two paths differ in whether Ga104–O193 and Ga106–Al238 change, so some of the functionals' spread may come from that.", "HSE06": 1.38, "HISS": 1.62, "r²SCAN": 1.35, "r²SCAN+rVV10": 1.31, "RPBE": 1.16}], "agreement": {"margin": 0.05, "all methods": {"on_each_member's_sign": {"agree": 1, "disagree": 0, "too_close_to_tell": 1}, "on_each_pair's_order": {"agree": 1, "disagree": 0}}, "HISS against HSE06": {"on_each_member's_sign": {"agree": 2, "disagree": 0}, "on_each_pair's_order": {"agree": 1, "disagree": 0}, "mean_difference": 0.14, "mean_absolute_difference_as_percent_of_the_mean_size": 18.9, "mean_absolute_difference_in_changes_between_members_as_percent_of_their_mean_size": 15.6}, "r²SCAN against HSE06": {"on_each_member's_sign": {"agree": 1, "disagree": 0, "too_close_to_tell": 1}, "on_each_pair's_order": {"agree": 1, "disagree": 0}, "mean_difference": -0.04, "mean_absolute_difference_as_percent_of_the_mean_size": 5.4, "mean_absolute_difference_in_changes_between_members_as_percent_of_their_mean_size": 1.6}}}]}